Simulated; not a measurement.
{"material": "amorphous Sc₀.₉Lu₀.₁O₁.₅ on monolayer WS₂", "family": "amorphous insulators on monolayer channels", "design": {"channel": "WS2", "host": "Sc", "guest": "Lu", "share": 0.1, "nitrogen": 0}, "what": "one cell of amorphous Sc₀.₉Lu₀.₁O₁.₅", "formula": "Lu4Sc38O63", "method": "Quenched from the melt with the learned potential PET-MAD, which also gave the vibrations, and relaxed with its cell in r²SCAN (our DFT code). The gap with vibrations is from one snapshot, so its difference from the gap at rest is noisy. A gap is at Γ. It passes over one filled level for every 20 anions, and up to as many empty ones that are spread over fewer than ten atoms. Our DFT code is version 0.2.0, and VASP is version 6.6.1, in our patched build r10. PET-MAD gives forces in two ways, as the gradient of its energy and by a quicker direct prediction, which needn't agree with it. This cell was quenched with the gradient, and the glasses in the method's own check against measurements with the direct forces. The optical permittivity is from r²SCAN in VASP.", "check_against_measurements": {"summary": "This method failed its check, against 20 barriers for holes by photoemission on MoS₂ and WS₂ of one or more layers. A change of insulator was 1.31 eV off (root mean square), where 0.5 was allowed and predicting no change gives 1.28. The values were 1.0 eV off, and the worst, one each of TiO₂ and ZnO, 2.5 eV. Three changes of channel on silica were 0.95 eV off, against 0.57. Six conduction edges by internal photoemission were from 0.4 eV too low to 1.4 eV too high. These figures are from before hydrogen was tethered to the anions in the melt. The channel's gap, which the barrier for electrons subtracts, is unchecked, as are the density, the permittivity and the bonds.", "properties": {}}, "caveats": ["By our own rule, a cell is partly crystallised if its cations' strongest Bragg peak is over half a perfect crystal's. Glassy ones have 0.15 to 0.4 of it, and some lie between.", "The hybrid's gaps of these glasses can miss those of real films by about 2 eV either way. Silica's is 9.9 eV against a measured 8.9 (Afanas'ev and Stesmans, 2000)."], "quench_ps": 14.1, "partly_crystallised": false, "density_g_cm3": 4.278, "optical_permittivity_zz": 4.168, "gap_ev": {"r2scan": 4.24, "hse06": 5.479, "dielectric_dependent_pbe0": 6.142, "dielectric_dependent_pbe0_with_vibrations": 5.622}, "cations": {"Lu": {"anions_around": 7.0, "median_bond_angstrom": 2.275}, "Sc": {"anions_around": 5.711, "median_bond_angstrom": 2.104}}, "largest_force_left_ev_angstrom": 0.049, "structure_from_learned_potential": {"lattice_angstrom": [[10.927, 0.0, 0.0], [0.0, 10.927, 0.0], [0.0, 0.0, 10.927]], "sites_fractional": [["Sc", 0.4617, 0.0791, 0.8546], ["O", 0.9053, 0.1665, 0.384], ["O", 0.4438, 0.6507, 0.6544], ["Sc", 0.6916, 0.5022, 0.5588], ["Sc", 0.7462, 0.8052, 0.1884], ["O", 0.2788, 0.9172, 0.599], ["O", 0.0101, 0.789, 0.5941], ["Sc", 0.0948, 0.3734, 0.244], ["O", 0.9945, 0.6765, 0.3791], ["O", 0.7273, 0.1288, 0.1631], ["O", 0.6553, 0.698, 0.8722], ["O", 0.2769, 0.0242, 0.85], ["O", 0.992, 0.2952, 0.6399], ["O", 0.1714, 0.2305, 0.3475], ["Sc", 0.2905, 0.9142, 0.1819], ["Lu", 0.5673, 0.4505, 0.2685], ["Sc", 0.2624, 0.5282, 0.0895], ["O", 0.1307, 0.2445, 0.8414], ["Sc", 0.6028, 0.3198, 0.7686], ["Sc", 0.8845, 0.5123, 0.0416], ["O", 0.5184, 0.0064, 0.0364], ["Sc", 0.9085, 0.4614, 0.7462], ["Sc", 0.1385, 0.8462, 0.4847], ["Sc", 0.9538, 0.1954, 0.8122], ["O", 0.6304, 0.9291, 0.2916], ["O", 0.5462, 0.8978, 0.5612], ["O", 0.4435, 0.12, 0.3822], ["Sc", 0.7771, 0.0361, 0.3457], ["O", 0.0803, 0.5209, 0.7322], ["O", 0.2871, 0.1965, 0.5915], ["O", 0.4495, 0.5023, 0.1071], ["O", 0.3961, 0.8471, 0.3447], ["Sc", 0.3248, 0.7721, 0.712], ["Sc", 0.8315, 0.7753, 0.8805], ["O", 0.831, 0.1179, 0.6766], ["Sc", 0.6697, 0.0316, 0.6355], ["O", 0.9182, 0.4086, 0.1939], ["O", 0.8764, 0.5625, 0.5794], ["O", 0.2349, 0.4382, 0.5861], ["Sc", 0.8349, 0.2479, 0.5333], ["Lu", 0.0382, 0.7645, 0.1718], ["O", 0.3678, 0.2414, 0.9045], ["Lu", 0.0517, 0.0691, 0.2939], ["Sc", 0.2003, 0.0709, 0.6861], ["Sc", 0.1367, 0.2947, 0.5163], ["Sc", 0.8411, 0.7436, 0.5206], ["O", 0.0768, 0.0253, 0.5235], ["Sc", 0.0912, 0.6266, 0.8883], ["O", 0.2571, 0.7295, 0.1473], ["O", 0.7989, 0.8337, 0.7108], ["Sc", 0.5658, 0.8409, 0.97], ["Sc", 0.8693, 0.5486, 0.3192], ["Sc", 0.5787, 0.7694, 0.4087], ["Sc", 0.8718, 0.2432, 0.0959], ["O", 0.2506, 0.5142, 0.9035], ["O", 0.8008, 0.9346, 0.4999], ["O", 0.3383, 0.0941, 0.1702], ["O", 0.041, 0.2017, 0.1433], ["O", 0.6071, 0.2106, 0.9221], ["O", 0.8668, 0.6638, 0.155], ["O", 0.8784, 0.1193, 0.9585], ["O", 0.8993, 0.3575, 0.9194], ["O", 0.6629, 0.6828, 0.5632], ["O", 0.6696, 0.163, 0.4896], ["O", 0.5258, 0.1561, 0.6885], ["O", 0.7268, 0.4374, 0.3953], ["O", 0.2533, 0.3345, 0.1222], ["O", 0.5819, 0.7314, 0.1147], ["Sc", 0.1241, 0.9124, 0.9064], ["O", 0.7007, 0.4753, 0.1044], ["O", 0.9011, 0.9258, 0.2472], ["Sc", 0.5899, 0.575, 0.0056], ["Sc", 0.3938, 0.5195, 0.5352], ["O", 0.5464, 0.4449, 0.8815], ["O", 0.6295, 0.9784, 0.8176], ["Sc", 0.4802, 0.3293, 0.012], ["O", 0.0385, 0.0175, 0.7789], ["O", 0.1868, 0.7643, 0.8216], ["O", 0.0727, 0.5655, 0.0666], ["O", 0.7417, 0.7022, 0.3515], ["O", 0.1503, 0.9732, 0.0763], ["O", 0.2348, 0.6774, 0.4947], ["O", 0.5158, 0.2722, 0.188], ["Sc", 0.3094, 0.6699, 0.3204], ["Sc", 0.2211, 0.3921, 0.7785], ["O", 0.1536, 0.8935, 0.3063], ["O", 0.5278, 0.407, 0.6108], ["Sc", 0.485, 0.24, 0.5225], ["O", 0.4276, 0.3693, 0.3983], ["Sc", 0.0749, 0.5713, 0.5296], ["O", 0.8937, 0.5991, 0.8712], ["Sc", 0.7112, 0.0614, 0.9748], ["Sc", 0.5954, 0.7694, 0.7109], ["Sc", 0.9352, 0.9612, 0.6336], ["Lu", 0.2108, 0.1698, 0.0143], ["O", 0.4488, 0.8313, 0.8252], ["O", 0.2251, 0.5156, 0.2756], ["O", 0.7559, 0.3708, 0.6773], ["O", 0.7499, 0.8805, 0.0137], ["Sc", 0.405, 0.9711, 0.4748], ["O", 0.4787, 0.6081, 0.3801], ["O", 0.0316, 0.4278, 0.4189], ["Sc", 0.3436, 0.2541, 0.2745], ["Sc", 0.5414, 0.0846, 0.2043], ["O", 0.0004, 0.7921, 0.9702]]}, "structure_after_r2scan": {"lattice_angstrom": [[11.361, 0.054, -0.036], [0.054, 10.975, -0.269], [-0.036, -0.269, 10.641]], "sites_fractional": [["Sc", 0.4635, 0.0682, 0.8464], ["O", 0.903, 0.1657, 0.3543], ["O", 0.448, 0.6665, 0.6571], ["Sc", 0.6989, 0.5077, 0.5541], ["Sc", 0.7408, 0.808, 0.1777], ["O", 0.2783, 0.9314, 0.6086], ["O", 0.0003, 0.7875, 0.5661], ["Sc", 0.0978, 0.3775, 0.2555], ["O", 0.956, 0.6552, 0.3478], ["O", 0.718, 0.1232, 0.1741], ["O", 0.6506, 0.6989, 0.8666], ["O", 0.2705, 0.0202, 0.8671], ["O", 0.0012, 0.2853, 0.6441], ["O", 0.1819, 0.2252, 0.3682], ["Sc", 0.2822, 0.9031, 0.1898], ["Lu", 0.5425, 0.4587, 0.2678], ["Sc", 0.2609, 0.526, 0.0874], ["O", 0.1326, 0.2291, 0.8575], ["Sc", 0.6287, 0.3177, 0.7623], ["Sc", 0.9074, 0.5007, 0.0183], ["O", 0.5242, 0.0204, 0.0265], ["Sc", 0.9212, 0.46, 0.7181], ["Sc", 0.1417, 0.8606, 0.4964], ["Sc", 0.956, 0.1992, 0.8284], ["O", 0.6267, 0.9308, 0.2897], ["O", 0.5474, 0.9039, 0.5563], ["O", 0.453, 0.1259, 0.3916], ["Sc", 0.7762, 0.0284, 0.3412], ["O", 0.0741, 0.5392, 0.6923], ["O", 0.266, 0.2029, 0.6403], ["O", 0.4463, 0.5009, 0.0937], ["O", 0.3858, 0.8588, 0.3557], ["Sc", 0.3261, 0.7834, 0.7141], ["Sc", 0.8331, 0.763, 0.8863], ["O", 0.8327, 0.1165, 0.6882], ["Sc", 0.6745, 0.0321, 0.6298], ["O", 0.919, 0.4056, 0.1869], ["O", 0.8672, 0.5693, 0.5646], ["O", 0.2756, 0.431, 0.6244], ["Sc", 0.8579, 0.2289, 0.5411], ["Lu", 0.0185, 0.7504, 0.1756], ["O", 0.3716, 0.2388, 0.9071], ["Lu", 0.0642, 0.0688, 0.3054], ["Sc", 0.1817, 0.0738, 0.7105], ["Sc", 0.1542, 0.3147, 0.5402], ["Sc", 0.8314, 0.743, 0.4965], ["O", 0.0632, 0.0276, 0.5328], ["Sc", 0.1, 0.6175, 0.8668], ["O", 0.2664, 0.7229, 0.1451], ["O", 0.8088, 0.8278, 0.7169], ["Sc", 0.5687, 0.848, 0.9659], ["Sc", 0.8144, 0.5458, 0.2735], ["Sc", 0.5658, 0.775, 0.3984], ["Sc", 0.8757, 0.2246, 0.1574], ["O", 0.2398, 0.4969, 0.8994], ["O", 0.7974, 0.9345, 0.5029], ["O", 0.3413, 0.0816, 0.1796], ["O", 0.0514, 0.1993, 0.1583], ["O", 0.6093, 0.2079, 0.9097], ["O", 0.8469, 0.6642, 0.114], ["O", 0.8689, 0.1465, 0.9814], ["O", 0.9027, 0.3666, 0.883], ["O", 0.6595, 0.6892, 0.5509], ["O", 0.6932, 0.1581, 0.4784], ["O", 0.5344, 0.1611, 0.6669], ["O", 0.7015, 0.4429, 0.3814], ["O", 0.2521, 0.332, 0.1388], ["O", 0.5728, 0.7419, 0.1095], ["Sc", 0.1199, 0.9056, 0.9181], ["O", 0.6891, 0.4886, 0.1287], ["O", 0.891, 0.9087, 0.2446], ["Sc", 0.592, 0.5789, 0.0081], ["Sc", 0.4063, 0.5134, 0.5526], ["O", 0.5648, 0.4389, 0.8807], ["O", 0.6314, 0.9794, 0.8047], ["Sc", 0.4947, 0.3246, 0.0074], ["O", 0.0295, 0.0074, 0.7957], ["O", 0.1946, 0.7605, 0.8259], ["O", 0.0702, 0.5646, 0.0584], ["O", 0.7218, 0.7042, 0.3319], ["O", 0.1456, 0.9758, 0.0939], ["O", 0.2199, 0.6893, 0.5026], ["O", 0.5084, 0.2699, 0.1877], ["Sc", 0.2998, 0.6754, 0.3318], ["Sc", 0.2637, 0.342, 0.7951], ["O", 0.1442, 0.8786, 0.3121], ["O", 0.5499, 0.4142, 0.6135], ["Sc", 0.5385, 0.2515, 0.5018], ["O", 0.4281, 0.3715, 0.4052], ["Sc", 0.054, 0.5952, 0.5112], ["O", 0.9047, 0.5953, 0.8563], ["Sc", 0.7131, 0.0709, 0.9751], ["Sc", 0.5951, 0.7772, 0.7051], ["Sc", 0.9277, 0.9486, 0.6465], ["Lu", 0.2138, 0.1597, 0.0297], ["O", 0.4506, 0.8599, 0.8201], ["O", 0.2122, 0.5278, 0.2769], ["O", 0.7703, 0.3639, 0.6506], ["O", 0.7435, 0.8888, 0.0072], ["Sc", 0.4068, 0.9877, 0.4931], ["O", 0.4633, 0.6157, 0.3799], ["O", 0.0547, 0.4242, 0.4338], ["Sc", 0.3427, 0.2475, 0.2851], ["Sc", 0.5387, 0.0816, 0.2076], ["O", 0.0002, 0.7896, 0.9691]]}, "run_times": ["r²SCAN and HSE06 on the channel in our DFT code, 2 runs (3 to 12 atoms): 22 to 28 s each on 16 vCPUs (AMD EPYC, Intel Xeon).", "melt and quench of the film with PET-MAD, 16 runs (132 atoms): 1,989 to 4,510 s each on 4 vCPUs (AMD EPYC).", "relaxation of the sheet on the film with PET-MAD and D3, 16 runs (168 atoms): 335 to 875 s each on 4 vCPUs (AMD EPYC, Intel Xeon).", "r²SCAN+rVV10 relaxation of the stack in our DFT code, 16 runs (168 atoms): 76 to 1,269 s each on 16 vCPUs (AMD EPYC, Intel Xeon).", "melt, quench and vibrations of the glass with PET-MAD, on its energy's gradient, 6 runs (105 atoms): 2,833 to 3,141 s each on 4 vCPUs (AMD EPYC).", "r²SCAN relaxation of the glass in our DFT code, 6 runs (105 atoms): 116 to 1,113 s each on 16 vCPUs (AMD EPYC, Intel Xeon).", "levels of the glass in our DFT code, once with HSE06 and twice with dielectric-dependent PBE0, 6 runs (105 atoms): 228 to 482 s each on 16 vCPUs (AMD EPYC, Intel Xeon)."]}